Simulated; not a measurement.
{"formula": "Y5Ag2Bi", "space_group": "I4/mcm", "property": "plasma frequency and Fermi velocity", "method": {"name": "r²SCAN", "program": "The DFT code and BoltzTraP2 26.3.1", "known_error": "In our tests on 28 metals, its plasma frequencies missed the measured ones by 13% in the median and were mostly too high, most of all in the magnets Fe and FeSn, at 1.7 and 2.6 times the measured."}, "notes": ["BoltzTraP2 interpolated the bands from 330 irreducible k-points. The sums over the Fermi surface are at 300 K, without spin–orbit coupling. The plasma frequency is Drude's, unscreened. All electrons are taken to have one mean free path λ, which isn't calculated. Correlations that make electrons heavier are left out."], "structure": {"cell": {"a": 8.164, "c": 13.193}, "sites": [["Y", "4c", 0, 0, 0], ["Y", "16l", 0.1539, 0.6539, 0.1446], ["Ag", "8h", 0.365, 0.865, 0], ["Bi", "4a", 0, 0, 0.25]], "relaxed_in": "r²SCAN", "starting_structure": "a calculated one from the Alexandria database"}, "values": {"plasma_frequency_eV": 2.07, "rms_fermi_velocity_1e5_m_per_s": 2.23, "resistivity_times_mean_free_path_1e-16_ohm_m2": 27.9, "lowest_plasma_frequency_eV": 1.84, "highest_plasma_frequency_eV": 2.47, "resistivity_times_mean_free_path_along_best_axis_1e-16_ohm_m2": 21.0, "resistivity_times_mean_free_path_along_worst_axis_1e-16_ohm_m2": 33.2}, "ground_state": {"method": "r²SCAN", "program": "dft", "energy_above_hull_meV_per_atom": 10, "magnetic_order": "none"}, "notes_on_the_results": {"notes": ["The plasma frequency is 1.84 eV in the ab plane and 2.47 along c, with a root mean square of 2.07. On their own k-mesh, these sums have 0.91 states per eV and atom at the Fermi level.", "The resistivity times λ is 33.2 × 10⁻¹⁶ Ω m² in the ab plane and 21.0 along c, with a harmonic mean of 27.9."]}, "run_times": {"this_property": ["r²SCAN single point with band energies, 7 runs (16 atoms, 5×5×5 k-mesh): from 11 s (bands at 27 k-points) to 47 s (bands at 320 k-points) on 16 vCPUs (AMD EPYC), summing to 3.5 min.", "BoltzTraP2, band interpolation and Boltzmann transport, 4 runs (16 atoms, 11 bands): from 4 s (27 irreducible k-points) to 5 s (330 irreducible k-points) on 4 vCPUs (AMD EPYC), summing to 17 s.", "Together these used 57 vCPU-minutes."]}}